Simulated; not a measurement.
{"formula": "Sc3PdPt2", "space_group": "P4/mmm", "property": "Bader charges", "method": {"name": "r²SCAN, with Bader's analysis of the density", "program": "our DFT code", "known_error": "In our tests on over 100 crystals, our DFT code's and VASP's mean charges of an element differed by 0.01 e in the median, and by about 0.3 e at most, in perchlorates, where our DFT code's match a calculation with all the electrons."}, "notes": ["A Bader charge is not an oxidation state: in a salt it's usually smaller, and in an alloy it also counts how the atoms share the space.", "Our own script averages the atoms' charges, and gives any maximum of the density on a bond between two like atoms of a non-metal or metalloid to those atoms.", "Electrons between the atoms, as in an electride, count as an atom's unless the density has a maximum there.", "The values leave out spin–orbit coupling."], "caution": "The crystal's structure or ground state is in some doubt; see the notes after the results.", "values": {"mean_charges_e": {"Sc": 1.66, "Pd": -1.49, "Pt": -1.74}, "mean_basin_volumes_Å3": {"Sc": 10.3, "Pd": 24.3, "Pt": 25.7}}, "structure": {"cell": {"a": 3.29, "c": 9.85}, "sites": [["Sc", "1a", 0, 0, 0], ["Sc", "2g", 0, 0, 0.3308], ["Pd", "1d", 0.5, 0.5, 0.5], ["Pt", "2h", 0.5, 0.5, 0.1666]], "relaxed_in": "r²SCAN", "starting_structure": "a calculated one from the Alexandria database"}, "ground_state": {"method": "r²SCAN", "program": "our DFT code", "energy_above_hull_meV_per_atom": 18, "magnetic_order": "none"}, "notes_on_the_results": {"notes": ["The remaining notes are on the crystal's structure and ground state.", "Another structure of this formula, one from Alexandria in space group P-3m1, lies 16 meV per atom below the crystal."]}, "run_times": {"this_property": ["Our DFT code, r²SCAN single point with Bader charges (6 atoms, 864 k-points): 14 s on 4 vCPUs (AMD EPYC)."]}}